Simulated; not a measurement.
{"material": "amorphous SiO₂/largely crystalline HfO₂ with an oxide layer of 50% Mo and 50% Tm", "family": "dipole layers between amorphous silica and largely crystalline hafnia", "design": {"dopant": "Mo", "codopant": "Tm", "share": 50}, "added_cations_1e14_per_cm2": {"Mo": 3.63, "Tm": 3.63}, "method": "Learned potentials made this structure. NEP89 quenched the two films, and PET-MAD relaxed them, and then, with every mass set to 25 u, melted the middle of the stack at 5000 K, held it at 3200 K for 4.5 ps, cooled it to 1400 K in 9 ps and then to 100 K, and relaxed it. r²SCAN in our DFT code at 500 eV (PAW, Γ point, dipole correction) then relaxed it for up to 12 steps, towards 0.12 eV/Å. Atoms tagged 0 stayed where the potentials put them, and those tagged 2 moved as one body. The undoped stacks' and crystalline oxides' values were calculated beforehand in our DFT code, with the same PAW files. A threshold shift is the vacuum step of a blank, which is the same stack with a layer of HfO₂, less this stack's. The learned potential is poor for open 4f shells, so it melted Lu in place of Tm, and only the DFT relaxation tells the two apart. There Tm is trivalent, with its 4f electrons held in the core, so their levels are left out of the gap.", "check_against_measurements": "This method missed its check: for six elements, differences between mean shifts were 0.32 V off, where 0.25 was allowed and predicting no change gives 0.44. That supports a large change's direction, and not its size. The other quantities are unchecked. No measured shift was compared for Mo. No measured shift was compared for Tm.", "limits": "There is no silicon channel, gate metal or fixed charge, and the layer was put at the interface by hand. The potentials have no explicit long-range electrostatics. PET-MAD's energies favour large dipoles more than r²SCAN's do, so it probably exaggerates differences between layers. The slab's free faces can set its gap. The melt's height is fixed by an assumed volume for each oxide, which the added thickness mostly repeats.", "note": "This is one small glass. Its step scatters from glass to glass by 0.6 to 1.2 V, depending on the layer, so only the mean of many is a prediction. A state's shares are as our DFT code divides it among the atoms, and another division would give other shares.", "caution": "Some of these results are doubtful; see the notes after them.", "zero_of_the_shifts": "The blank only adds HfO₂ to HfO₂, which should shift nothing, yet its vacuum step lies 0.26 ± 0.05 V from that of the stack with no layer, for an unknown cause. So the zero of these shifts is unsure by about that much, and those from the blank were mostly more negative than the measured ones. This layer's mean shift is negative from the blank and positive from the stack with no layer, so the calculation doesn't show which way it moves a threshold.", "threshold_shift_of_all_cells_V": {"mean": -0.023, "standard_error": 0.073, "cells": 126, "mean_from_the_stack_with_no_layer": 0.239}, "r2SCAN": {"vacuum_step_hafnia_less_silica_eV": -1.743, "slab_gap_eV": 2.153, "highest_filled_state_shares": {"O": 0.95, "Si": 0.04, "Hf": 0.0, "Mo": 0.0, "Tm": 0.01}, "lowest_empty_state_shares": {"O": 0.38, "Si": 0.0, "Hf": 0.03, "Mo": 0.58, "Tm": 0.0}, "threshold_shift_V": 0.572, "largest_force_left_eV_per_angstrom": 0.118, "dopants": {"Mo": {"effective_coordination_number": 4.25, "oxygen_bond_angstrom": 1.806, "share_of_its_oxygens_on_Si": 0.18, "share_of_its_oxygens_on_Hf": 0.53}, "Tm": {"effective_coordination_number": 5.49, "oxygen_bond_angstrom": 2.226, "share_of_its_oxygens_on_Si": 0.36, "share_of_its_oxygens_on_Hf": 0.68}}, "Si_O_Si_bridges": 42, "oxygens_on_one_Si": 12, "O_O_bonds": 0}, "structure_from_the_learned_potentials": {"cell_angstrom": [10.5, 10.5, 30.0], "elements": "O O O O O Si Si O O O O O O O Si O O Si O O O Si Si Si Si O O Si O O O Si O Si O O O O O O O Si O O O Si O Si O O Si Si O O Si O Si O O Si Si O O O Si O Si O O Si O Si Hf Hf Hf Hf Hf O O O O Hf O O Hf O Hf Hf Hf O O O O Hf O Hf O O O O O O O O O O O O O O O Hf Hf O Hf O Hf O O O Hf O Hf O O O O Hf O Hf O Hf Hf Hf O O O O O O O O O Hf O Mo O O O O O Tm Mo O O Tm O Tm O O O O Mo O O Tm O Mo O O", "tags": "11101111001111100001111010001011000001101101100001000001001011000110000121212121212221212211122211122221221121121221221211112211111121221221221111111111111111111111111111", "positions_angstrom": [[2.68, 0.321, 9.854], [2.406, 8.436, 10.866], [2.139, 4.773, 10.169], [6.349, 4.383, 5.833], [6.852, 9.016, 9.214], [3.231, 8.863, 12.215], [6.027, 4.45, 13.213], [9.266, 1.734, 12.114], [3.03, 7.819, 6.186], [0.044, 4.913, 8.564], [10.421, 0.466, 9.938], [8.185, 5.224, 11.052], [6.772, 1.239, 15.311], [5.718, 5.177, 11.762], [3.598, 0.93, 11.069], [4.617, 9.996, 6.354], [5.6, 1.878, 5.84], [1.66, 4.864, 8.62], [2.139, 3.711, 7.588], [2.307, 4.486, 12.904], [7.172, 8.124, 11.628], [6.72, 5.076, 10.381], [2.505, 9.257, 9.448], [7.954, 4.515, 6.098], [8.034, 0.714, 12.356], [3.749, 8.804, 8.535], [10.024, 2.492, 7.519], [2.183, 3.877, 5.967], [6.491, 3.549, 9.829], [4.959, 3.397, 7.913], [0.119, 5.268, 11.939], [1.41, 4.299, 11.555], [3.728, 3.622, 5.537], [8.817, 10.15, 6.234], [9.662, 0.844, 5.502], [1.021, 2.878, 5.372], [1.15, 9.013, 8.532], [6.567, 1.317, 12.73], [6.463, 6.322, 9.338], [2.187, 6.271, 8.025], [3.964, 7.538, 12.862], [5.758, 1.578, 14.091], [5.723, 0.973, 8.312], [9.327, 8.595, 10.01], [4.264, 10.036, 11.721], [6.803, 7.678, 8.385], [1.872, 5.429, 5.558], [10.202, 9.527, 9.016], [5.679, 7.827, 7.216], [2.884, 1.703, 12.258], [5.149, 3.364, 6.285], [10.038, 2.383, 5.892], [9.385, 9.998, 7.735], [8.171, 4.303, 7.713], [5.798, 0.552, 6.73], [4.604, 1.981, 10.362], [9.48, 3.697, 8.461], [8.848, 3.365, 5.352], [0.842, 2.817, 11.166], [4.233, 8.568, 7.021], [7.812, 9.032, 10.52], [9.185, 2.89, 9.809], [7.244, 10.468, 6.351], [8.555, 5.945, 5.581], [9.135, 7.288, 6.3], [7.302, 4.291, 16.202], [5.499, 2.438, 9.108], [8.223, 7.359, 7.659], [0.26, 7.228, 6.478], [1.817, 6.752, 6.514], [8.934, 8.699, 5.499], [10.092, 1.874, 10.706], [0.964, 1.314, 24.212], [5.344, 8.4, 16.825], [3.559, 3.065, 23.127], [10.285, 8.403, 20.423], [8.807, 6.564, 23.104], [6.304, 1.239, 18.588], [2.442, 4.813, 22.832], [1.757, 9.919, 17.149], [7.687, 4.815, 22.819], [8.926, 4.847, 20.295], [4.929, 3.069, 24.601], [7.372, 10.059, 24.637], [6.224, 1.313, 24.223], [0.972, 10.229, 20.371], [3.56, 6.566, 23.124], [7.855, 10.018, 18.973], [8.805, 10.064, 23.103], [2.116, 3.062, 24.648], [4.186, 8.617, 18.608], [9.249, 6.711, 20.946], [6.44, 8.62, 14.976], [6.224, 4.814, 24.221], [10.174, 3.064, 24.579], [0.968, 4.812, 24.214], [9.24, 8.575, 18.733], [9.63, 4.599, 14.432], [9.533, 6.276, 16.516], [4.969, 1.321, 22.642], [4.969, 8.315, 22.64], [7.373, 6.565, 24.635], [2.114, 6.565, 24.641], [3.597, 9.803, 20.888], [7.688, 8.314, 22.816], [10.216, 1.318, 22.622], [7.023, 9.482, 17.263], [9.24, 0.995, 18.674], [10.217, 8.318, 22.624], [8.996, 4.55, 18.355], [0.729, 4.738, 20.175], [6.225, 8.312, 24.219], [7.827, 10.03, 15.367], [7.372, 3.066, 24.637], [0.968, 8.316, 24.212], [4.17, 6.502, 20.784], [3.557, 10.068, 23.124], [4.928, 10.068, 24.596], [8.397, 6.677, 13.417], [2.113, 10.065, 24.645], [2.846, 6.685, 14.555], [1.295, 8.026, 19.092], [5.251, 4.814, 16.537], [8.977, 10.081, 20.924], [10.175, 6.566, 24.578], [4.928, 6.566, 24.6], [3.393, 3.498, 20.719], [2.478, 9.705, 19.103], [0.995, 2.159, 19.156], [2.876, 10.185, 15.222], [5.038, 4.236, 18.476], [5.09, 4.798, 20.356], [8.805, 3.065, 23.104], [10.101, 1.263, 20.469], [2.441, 1.317, 22.829], [10.216, 4.813, 22.626], [6.644, 9.025, 20.136], [2.443, 8.318, 22.831], [4.967, 4.819, 22.641], [4.326, 0.854, 14.334], [10.172, 10.07, 24.578], [7.688, 1.314, 22.826], [4.653, 2.716, 16.433], [4.906, 8.379, 20.528], [2.382, 4.358, 18.071], [9.039, 4.573, 16.518], [7.815, 0.09, 10.897], [1.257, 7.335, 15.338], [9.042, 2.956, 20.966], [5.169, 3.144, 13.787], [7.552, 3.937, 13.188], [2.921, 2.744, 14.0], [4.82, 1.458, 17.683], [3.478, 5.155, 15.597], [6.984, 5.101, 20.313], [0.282, 1.157, 16.942], [10.058, 3.097, 16.454], [0.206, 8.123, 16.995], [2.338, 9.383, 13.48], [8.443, 10.172, 13.507], [5.744, 5.598, 14.318], [5.743, 6.572, 17.217], [1.945, 3.674, 19.541], [9.65, 9.953, 16.213], [3.768, 8.2, 15.57], [6.153, 7.466, 13.232], [4.499, 10.474, 16.714], [9.003, 5.175, 12.854], [3.414, 1.298, 18.746], [1.817, 1.387, 15.334]]}, "structure_after_r2SCAN": {"cell_angstrom": [10.5, 10.5, 30.0], "elements": "O O O O O Si Si O O O O O O O Si O O Si O O O Si Si Si Si O O Si O O O Si O Si O O O O O O O Si O O O Si O Si O O Si Si O O Si O Si O O Si Si O O O Si O Si O O Si O Si Hf Hf Hf Hf Hf O O O O Hf O O Hf O Hf Hf Hf O O O O Hf O Hf O O O O O O O O O O O O O O O Hf Hf O Hf O Hf O O O Hf O Hf O O O O Hf O Hf O Hf Hf Hf O O O O O O O O O Hf O Mo O O O O O Tm Mo O O Tm O Tm O O O O Mo O O Tm O Mo O O", "tags": "11101111001111100001111010001011000001101101100001000001001011000110000121212121212221212211122211122221221121121221221211112211111121221221221111111111111111111111111111", "positions_angstrom": [[2.692, 0.317, 9.861], [2.345, 8.39, 10.8], [2.22, 4.739, 10.139], [6.349, 4.383, 5.833], [6.853, 9.017, 9.206], [3.215, 8.739, 12.129], [6.107, 4.265, 13.107], [9.395, 1.685, 12.11], [3.03, 7.819, 6.186], [0.044, 4.913, 8.564], [10.467, 0.448, 9.917], [8.222, 5.224, 10.93], [6.93, 0.926, 15.237], [5.764, 5.088, 11.7], [3.642, 0.87, 11.081], [4.617, 9.996, 6.354], [5.6, 1.878, 5.84], [1.66, 4.864, 8.62], [2.139, 3.711, 7.588], [2.417, 4.453, 12.873], [7.231, 8.139, 11.597], [6.743, 5.032, 10.292], [2.496, 9.262, 9.426], [7.954, 4.515, 6.098], [8.182, 0.635, 12.298], [3.749, 8.804, 8.535], [10.024, 2.492, 7.519], [2.183, 3.877, 5.967], [6.539, 3.499, 9.782], [4.959, 3.397, 7.913], [0.212, 5.206, 11.848], [1.516, 4.238, 11.518], [3.728, 3.622, 5.537], [8.817, 10.15, 6.234], [9.662, 0.844, 5.502], [1.021, 2.878, 5.372], [1.15, 9.013, 8.532], [6.713, 1.193, 12.683], [6.438, 6.311, 9.318], [2.187, 6.271, 8.025], [3.928, 7.351, 12.664], [5.895, 1.359, 14.052], [5.723, 0.973, 8.312], [9.351, 8.557, 9.982], [4.267, 9.915, 11.656], [6.803, 7.678, 8.385], [1.872, 5.429, 5.558], [10.202, 9.527, 9.016], [5.679, 7.827, 7.216], [2.98, 1.653, 12.292], [5.149, 3.364, 6.285], [10.038, 2.383, 5.892], [9.385, 9.998, 7.735], [8.171, 4.303, 7.713], [5.798, 0.552, 6.73], [4.647, 1.942, 10.38], [9.48, 3.697, 8.461], [8.848, 3.365, 5.352], [0.962, 2.759, 11.133], [4.233, 8.568, 7.021], [7.857, 9.032, 10.475], [9.256, 2.897, 9.835], [7.244, 10.468, 6.351], [8.555, 5.945, 5.581], [9.135, 7.288, 6.3], [7.4, 3.952, 15.96], [5.494, 2.415, 9.099], [8.223, 7.359, 7.659], [0.26, 7.228, 6.478], [1.817, 6.752, 6.514], [8.934, 8.699, 5.499], [10.182, 1.852, 10.683], [1.195, 0.772, 23.904], [5.406, 7.95, 16.589], [3.789, 2.522, 22.82], [10.482, 7.895, 20.12], [9.037, 6.022, 22.796], [6.512, 0.733, 18.386], [2.673, 4.271, 22.524], [1.876, 9.552, 16.932], [7.918, 4.273, 22.512], [9.142, 4.313, 19.994], [5.16, 2.526, 24.293], [7.602, 9.516, 24.33], [6.454, 0.771, 23.916], [1.154, 9.724, 20.14], [3.79, 6.024, 22.817], [8.006, 9.5, 18.718], [9.035, 9.522, 22.795], [2.346, 2.52, 24.341], [4.3, 8.176, 18.35], [9.493, 6.169, 20.632], [6.475, 8.329, 14.739], [6.454, 4.272, 23.913], [10.404, 2.522, 24.271], [1.199, 4.27, 23.906], [9.42, 8.083, 18.454], [9.693, 4.396, 14.244], [9.6, 5.925, 16.348], [5.199, 0.778, 22.334], [5.2, 7.772, 22.333], [7.603, 6.022, 24.327], [2.345, 6.022, 24.333], [3.792, 9.289, 20.628], [7.919, 7.772, 22.509], [10.446, 0.776, 22.315], [7.14, 8.952, 17.041], [9.367, 0.505, 18.414], [10.447, 7.776, 22.316], [9.207, 4.078, 18.078], [0.986, 4.057, 19.887], [6.456, 7.77, 23.911], [7.906, 9.666, 15.171], [7.602, 2.523, 24.329], [1.198, 7.773, 23.904], [4.402, 5.935, 20.445], [3.788, 9.525, 22.816], [5.158, 9.525, 24.288], [8.447, 6.554, 13.313], [2.344, 9.523, 24.337], [2.951, 6.207, 14.287], [1.492, 7.588, 18.792], [5.351, 4.336, 16.303], [9.162, 9.559, 20.634], [10.405, 6.023, 24.271], [5.159, 6.024, 24.293], [3.62, 2.935, 20.488], [2.651, 9.302, 18.852], [1.156, 1.586, 18.794], [3.073, 9.931, 15.117], [5.348, 3.326, 18.246], [5.32, 4.223, 20.1], [9.036, 2.523, 22.796], [10.275, 0.748, 20.166], [2.671, 0.774, 22.521], [10.447, 4.27, 22.318], [6.812, 8.478, 19.877], [2.674, 7.776, 22.523], [5.197, 4.277, 22.334], [4.492, 0.581, 14.196], [10.403, 9.528, 24.27], [7.918, 0.772, 22.518], [4.736, 2.291, 16.114], [5.069, 7.845, 20.218], [2.732, 3.839, 17.851], [9.157, 4.216, 16.22], [7.92, 0.094, 10.811], [1.366, 6.774, 15.084], [9.227, 2.426, 20.678], [5.328, 2.943, 13.733], [7.637, 3.822, 12.998], [3.073, 2.61, 14.122], [5.03, 1.218, 17.58], [3.565, 4.619, 15.343], [7.185, 4.576, 20.005], [0.365, 0.783, 16.7], [10.167, 2.73, 16.123], [0.359, 7.736, 16.723], [2.361, 9.248, 13.406], [8.602, 10.024, 13.376], [5.762, 5.391, 14.225], [5.618, 6.078, 17.129], [2.224, 3.035, 19.242], [9.745, 9.532, 15.989], [3.835, 7.847, 15.356], [6.108, 7.231, 12.984], [4.687, 10.174, 16.626], [9.063, 5.087, 12.69], [3.612, 0.959, 18.631], [1.999, 1.113, 15.271]]}, "notes_on_the_results": {"known_limit": "Where our DFT code holds a lanthanide's 4f shell in the core, it uses pslibrary's PAW files with an added f projector. That projector was set by agreement with VASP, so a repeat in VASP isn't wholly independent. "}, "run_times": ["melt and quench of 2 cells with the learned potential PET-MAD, 64 runs (170 atoms): 2,460 to 6,256 s each on 4 vCPUs (AMD EPYC, Intel Xeon).", "r²SCAN relaxation in our DFT code, 127 runs (170 atoms): 142 to 1,276 s each on 16 vCPUs (AMD EPYC, Intel Xeon).", "HSE06 single point in our DFT code, 4 runs (170 atoms): 620 to 1,234 s each on 16 vCPUs (AMD EPYC, Intel Xeon)."]}